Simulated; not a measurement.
{"formula": "Mg3CdTe4", "space_group": "P-43m", "property": "piezoelectric response", "method": {"name": "r²SCAN+rVV10, from the Berry phases and stresses of strained cells, the Born charges and the vibrations at Γ, at 0 K, with the response to a field in r²SCAN", "program": "dft", "known_error": "In our tests of r²SCAN on three crystals like wurtzite, d₃₃ was 2 to 20% from the measured one, and a soft crystal's coefficients, or those whose electrons' and atoms' parts largely cancel, can be much further off."}, "notes": ["The coefficients are the independent ones of one domain, in Voigt's notation, with x along a and y in the plane of a and b. e is for a held strain, and d for a free crystal.", "The values leave out spin–orbit coupling.", "The remaining notes are on the crystal's structure and ground state.", "The gap in r²SCAN+rVV10 is typically 20 to 30% too narrow, by our tests.", "With spin–orbit coupling a gap in r²SCAN+rVV10 is usually too narrow, so it needn't be nearer the real one than the gap without."], "caution": "Some of these results are doubtful; see the notes after them.", "values": {"largest_longitudinal_e_C_per_m2": 0.16, "largest_longitudinal_d_pC_per_N": 4.2, "largest_shear_d_pC_per_N": 7.2, "size_of_hydrostatic_d_pC_per_N": 0.0, "largest_longitudinal_g_mV_m_per_N": 58.6, "largest_thickness_coupling_k2_percent": 0.5, "largest_shear_thickness_coupling_k2_percent": 1.4, "largest_clamped_film_e31f_C_per_m2": 0.14, "largest_harvesting_figure_GPa": 0.3, "e_C_per_m2": {"e14": 0.14}, "d_pC_per_N": {"d14": 7.2}, "elastic_constants_GPa": {"C11": 50.0, "C12": 34.5, "C44": 18.8}}, "structure": {"cell": {"a": 6.458}, "sites": [["Mg", "3c", 0, 0.5, 0.5], ["Cd", "1a", 0, 0, 0], ["Te", "4e", 0.253, 0.253, 0.253]], "relaxed_in": "r²SCAN+rVV10", "starting_structure": "an ordered model of a disordered alloy, made by putting other elements into a structure from the Materials Project or the Crystallography Open Database and relaxing it with the learned potential PET-OMat"}, "ground_state": {"method": "r²SCAN+rVV10", "program": "dft", "energy_above_hull_meV_per_atom": 2, "magnetic_order": "none"}, "notes_on_the_results": {"notes": ["The longitudinal e is largest in size along [111], at +0.16 C/m². Of that, −0.54 comes from the electrons with the atoms held, and +0.70 from the atoms' shifts, to which the vibration at 244 cm⁻¹ (84% Mg and 16% Te, by kinetic energy) gives +0.44.", "A plate's most nearly longitudinal thickness vibration has a coupling k² of up to 0.5%, with the plate's normal along [111]. Along it, the static permittivity with the cell held is 7.9, and the stiffness against stretching is 65 GPa. A shear thickness vibration's k² is up to 1.4%, with the normal along [110]. Its motion is along (x, y, z) = (0.00, 0.00, 1.00), with an e of 0.14 C/m² in size and a stiffness at zero field of 18.8 GPa. The static permittivity along that normal is 7.9.", "In a film that its substrate holds in the plane, the transverse coefficient e₃₁,f, which is the charge on its faces for a stretch in the plane, is up to 0.14 C/m² in size, with the film's normal along [111]. With that normal, e₃₁,f is −0.14 C/m² for any stretch in the plane. Of the −0.14, +0.49 comes from the electrons with the atoms held, and −0.63 from the atoms' shifts, to which the vibration at 244 cm⁻¹ (84% Mg and 16% Te, by kinetic energy) gives −0.41. The harvesting figure e₃₁,f²/ε is up to 0.3 GPa, with the normal along [111], where the film's relative permittivity is 8.0.", "In size, the largest longitudinal d is 4.2 pC/N, along [111]. The largest voltage coefficient g of a plate with electrodes on its faces, which is d over the free crystal's permittivity, both along its normal, is 58.6 mV m/N, along [111]. The largest shear coefficient of any cut is 7.2 pC/N in size, with the field along [001], and the shear in the plane normal to the field. The crystal isn't polar, so an equal pressure on all sides gives no polarisation.", "The electrons' and the atoms' parts largely cancel, so e and the figures that follow from it are rough."]}, "run_times": {"this_property": ["r²SCAN+rVV10 finite-difference Γ-point phonons with their ground state (8 atoms, 54 k-points): 14 s on 16 vCPUs (AMD EPYC).", "r²SCAN DFPT permittivity and Born charges with their ground state (8 atoms, 54 k-points, 54-point k-mesh for the density and further k-points of its own for the field's response): 31 s on 4 vCPUs (AMD EPYC).", "r²SCAN+rVV10 single point with Berry-phase polarisation, 3 runs (8 atoms, 4×4×4 k-mesh): 18 to 36 s each on 4 vCPUs, summing to 84 s.", "Together these used 11 vCPU-minutes."]}}